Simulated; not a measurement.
{"step": "Mo(NH)(OH)* → Mo(NH)* + OH*", "face": "β-Mo₂N(001)", "about": "Part of a network of reactions for the thermal atomic layer deposition of Mo2N on itself. The slab was cut from the crystal at rev-vdW-DF2's lattice (a = 4.244, c = 7.987 Å), and is 10.3 Å thick, with its lowest 67% of atoms held and Mo and N outermost. In rev-vdW-DF2 it had the lowest surface energy of 12 endings with the film's own formula, of 8 low-index faces that aren't polar, each in its smallest cell. In rev-vdW-DF2's tests of this slab with Cl, CO and an adatom, a finer k-mesh than the energies' moved an energy of adsorption by up to 0.03 eV (1.3%), a wider cell (where the site was the same) by 0.01 eV (0.4%), and more held layers by 0.01 eV (0.6%), where the percentages are of those energies' mean size. In rev-vdW-DF2 3.5% of the bulk crystal's phonon modes are imaginary, down to 125i cm⁻¹, so it may distort, though this slab didn't. By that functional's static energies this ending would take up more N wherever the film is stable, so a lone fragment here binds to a face that would probably be partly covered. Vibrations are taken on a rigid slab, so by the reduced mass the stretch of a bond to one of its N, other than H's, can be a quarter or more too low. The film is taken to be this form of the crystal, though it may grow in another, or be amorphous.", "method": "Plane-wave PAW DFT in our DFT code. rev-vdW-DF2 made the structures and vibrations, from starts that learned potentials proposed, and r²SCAN+rVV10, optB88-vdW and RPBE are single points on those structures. optB88-vdW is close kin to rev-vdW-DF2, so their agreement shows little, and RPBE has no dispersion, so it binds large fragments too weakly. A star marks what is adsorbed. Each fragment is alone in its cell on a clean face, where a film that grows is crowded and rough. Energies are electronic, with no zero-point energy unless they say so. The slab is Mo72N36, with its lowest 72 atoms held, in a cell of 1.08 nm² by 25 Å, with a dipole correction. Its k-mesh is 2×2 shifted for structures and 3×3 shifted for energies, which are extrapolated from a Gaussian smearing of 0.2 eV. Each energy had a search for lower electronic states. rev-vdW-DF2's also tested for a magnet, and the other methods have spin only where it found one. Wavenumbers are with the slab held still, so by the reduced mass the stretch of a bond to one of its atoms is too low, by up to about half where that atom is much the lighter. Reactants and products are each at their lowest found, and apart, from runs that aren't among those timed here. Atoms count as bonded within 1.22 times the sum of their covalent radii plus 0.1 Å, and hollows of different stacking aren't told apart.", "search": "The learned potential PET-MAD began 18 scans and 40 guesses with the bonds half made, and refined the lowest, which it also tried at 24 other places. Another learned potential climbed from 32 copies of the lowest tops. DFT tried 4 of the lowest paths, and a lower one may exist. Moves between sites and conformers are taken to be faster than the step. One calculator jumped between all these structures, which is the likely cause of any warning on its trajectory's energy.", "known_errors": ["Against 15 barriers of small molecules on Ru, Rh, Ir and NiAl, derived from measurements (three are those of functionals that match molecular beams, one of them RPBE), the mean absolute error was 0.41 eV (46% of the mean size) in rev-vdW-DF2, 0.50 (55%) in r²SCAN+rVV10, 0.35 (39%) in optB88-vdW and 0.16 (18%) in RPBE. On average rev-vdW-DF2 put the 7 from the gas 0.56 eV (77%) too low, the 5 splittings on the surface 0.29 eV (31%) too low and the 3 recombinations 0.28 eV (22%) too high. In rev-vdW-DF2, 29 differences between them of over 0.2 eV (0.87 on average) were 58% off, and 86% had the right sign. So rev-vdW-DF2 missed our pass mark (0.2 eV and 25%, with differences under 50% off and 85% right in sign). RPBE met it. Trends between faces are barely tested. No measured case had a halogen, a precursor or a large ligand, or was on Mo or a silicide.", "In all 26 whole reactions that were checked against tabulated enthalpies (of metal halides, carbonyls and RuO₄), all four methods put the way from the gaseous precursor to the film too far uphill, by a mean 1.6 to 1.9 eV a molecule (47% to 57% of the mean size). Their spread doesn't show this error, and how it's shared among the steps is unknown.", "A random 162 steps were searched again on PET-MAD alone, about three times as hard and from another seed. In rev-vdW-DF2 its top was over 0.1 eV lower (about 14% of a typical barrier) in 24, and that much higher in 11. Only 10 of the lower ones were converged saddles that lead to the products, and those were at most 0.5 eV lower.", "As a test of the program alone, VASP made r²SCAN+rVV10 single points on the same structures for 1099 steps of smaller fragments without spin. Its barriers differed from our DFT code's by a mean 0.004 eV (0.6% of their mean size), and by at most 0.03."], "outcome": "The top is a saddle that was converged on DFT's forces, with a negative curvature along its mode. DFT relaxations from its two sides gave the structures before and after it. Those could stop at 0.05 eV/Å, so either may be a shelf and no true minimum.", "top_above_the_reactants_eV": {"rev-vdW-DF2": 1.51, "r²SCAN+rVV10": 1.64, "optB88-vdW": 1.48, "RPBE": 1.52, "range": "0.16 eV, 10% of their mean size (0.16 eV without RPBE)"}, "reaction_energy_eV": {"rev-vdW-DF2": 1.35, "r²SCAN+rVV10": 1.46, "optB88-vdW": 1.34, "RPBE": 1.4, "range": "0.12 eV, 9% of their mean size (0.12 eV without RPBE)", "signs": "agree"}, "rates": {"about": "By transition-state theory, at kT/h over the highest in free energy of the top and the two sides, with no tunnelling, diffusion or count of equivalent paths. Where two fragments meet, a constant is per site, and is to be multiplied by both coverages. The adsorbate's atoms vibrate harmonically on a rigid slab, with imaginary modes and those under 50 cm⁻¹ raised to that, which understates the entropy of what is loosely bound.", "°C": [200, 300, 400], "forward": {"rev-vdW-DF2_zero_point_change_to_the_top_eV": -0.04, "rev-vdW-DF2_prefactor_over_the_top_at_300_°C_per_s": "1.2e+13", "log10_rate_constant_per_s": {"rev-vdW-DF2": [-2.6, 0.2, 2.1], "r²SCAN+rVV10": [-4.0, -1.0, 1.1], "optB88-vdW": [-2.3, 0.4, 2.3], "RPBE": [-2.7, 0.1, 2.0], "range": [1.7, 1.4, 1.2], "range_without_RPBE": [1.7, 1.4, 1.2]}}, "backward": {"rev-vdW-DF2_zero_point_change_to_the_top_eV": -0.01, "rev-vdW-DF2_prefactor_over_the_top_at_300_°C_per_s": "5.2e+12", "log10_rate_constant_per_s": {"rev-vdW-DF2": [11.1, 11.4, 11.6], "r²SCAN+rVV10": [11.0, 11.3, 11.5], "optB88-vdW": [11.3, 11.6, 11.8], "RPBE": [11.5, 11.8, 11.9], "range": [0.5, 0.5, 0.4], "range_without_RPBE": [0.3, 0.3, 0.3]}}}, "in_rev-vdW-DF2": {"apart": {"Mo(NH)(OH)*": "Mo to 4 Mo; N to 1 Mo; O to 1 Mo", "Mo(NH)*": "Mo to 4 Mo; N to 1 Mo", "OH*": "O to 2 Mo"}, "along_the_path": {"before": {"eV_against_the_top_on_the_structures_mesh": -1.51, "parting_Mo1–O4_Å": 2.02, "bonded": "Mo to 4 Mo; N to 1 Mo; O to 1 Mo"}, "top": {"eV_against_the_top_on_the_structures_mesh": 0.0, "parting_Mo1–O4_Å": 3.1, "bonded": "Mo to 4 Mo; N to 1 Mo; O to 2 Mo"}, "after": {"eV_against_the_top_on_the_structures_mesh": -0.09, "parting_Mo1–O4_Å": 3.64, "bonded": "Mo to 4 Mo; N to 1 Mo; O to 2 Mo"}}, "at_the_top": {"bonds_to_the_slab_Å": {"Mo1–Mo(s)": [2.55, 2.73, 2.78, 2.81], "N2–Mo(s)": [2.03], "O4–Mo(s)": [2.15, 2.37]}, "own_bonds_Å": {"Mo1–N2": 1.87, "N2–H3": 1.03, "O4–H5": 0.98}, "bader_charge_e": -0.89, "bader_charges_e": {"Mo1": 0.52, "N2": -1.15, "H3": 0.37, "O4": -1.14, "H5": 0.51}, "work_function_eV": {"clean": 4.15, "with_it": 3.78}, "d_band_centre_of_the_bonded_atoms_when_clean_eV": -0.31, "largest_move_of_a_slab_atom_Å": 0.23, "wavenumbers_cm-1": "147i 91 115 145 203 221 308 402 459 597 617 723 749 3353 3565", "structure_Å": "Mo1 0.00 0.00 1.52; N2 -1.19 -1.41 1.80; H3 -1.35 -2.03 2.60; O4 1.76 2.55 1.45; H5 2.66 2.46 1.84; Mo(s) -1.45 -1.68 -0.20; Mo(s) 1.56 1.37 -0.34; Mo(s) -1.42 1.20 -0.23; Mo(s) 1.46 -1.53 -0.21; Mo(s) 1.58 4.20 -0.23"}}, "doubts": ["Some of these results are doubtful; see the notes after them."], "notes_on_the_results": {"doubts": ["Mo(NH)* had the program's warning on its electronic state: density in vacuum.", "The top had the program's warning on its electronic state: density in vacuum."]}, "run_times": ["a search for a fragment's poses with the learned potential PET-MAD (113 atoms): 499 s on 16 vCPUs (AMD EPYC).", "a search for a step's saddles with the learned potential PET-MAD (113 atoms): 2,154 s on 16 vCPUs (Intel Xeon).", "rev-vdW-DF2 search for a saddle and its ends in our DFT code, with the learned potential PET-MAD choosing the steps, 2 runs (113 atoms): 1,322 to 1,725 s each on 16 vCPUs (Intel Xeon).", "rev-vdW-DF2 relaxation of a slab in our DFT code (108 atoms): 56 s on 16 vCPUs (AMD EPYC).", "rev-vdW-DF2 single point on a slab in our DFT code, with a search for lower electronic states, 3 runs (108 to 113 atoms): 35 to 481 s each on 16 vCPUs (AMD EPYC, Intel Xeon).", "r²SCAN+rVV10 single point on a slab in our DFT code, with a search for lower electronic states, 2 runs (108 to 113 atoms): 332 to 726 s each on 16 vCPUs (Intel Xeon).", "optB88-vdW single point on a slab in our DFT code, with a search for lower electronic states, 2 runs (108 to 113 atoms): 99 to 247 s each on 16 vCPUs (AMD EPYC, Intel Xeon).", "RPBE single point on a slab in our DFT code, with a search for lower electronic states, 2 runs (108 to 113 atoms): 61 to 180 s each on 16 vCPUs (AMD EPYC, Intel Xeon).", "searches for saddles and their ends with a learned potential, and not DFT (113 atoms): 40 s on one shared H100.", "rev-vdW-DF2 force constants of an adsorbate by finite differences in our DFT code (113 atoms): 672 s on 16 vCPUs (AMD EPYC)."]}